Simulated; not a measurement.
{"formula": "Sc2AuIn", "space_group": "Fm-3m", "property": "orbital make-up of the electronic states", "method": {"name": "r²SCAN, with Löwdin's projections of the states", "program": "our DFT code", "known_error": "In our tests on 61 crystals, our DFT code and VASP agreed within 0.05 eV on a centre and 1 point on a share nine times in ten, but another choice of orbitals often changes a share by 10 to 60% of itself, and typically moves a centre by 0.1 eV, or by 0.3 for an early metal's d and 0.7 for a metal's p."}, "notes": ["Our DFT code projects the states on free atoms' orbitals, made orthogonal by Löwdin's method, and our own script averages over energy, so counts and shares are approximate.", "A shell's centre is the mean energy of the middle 80% of its filled states, over all its element's atoms, and its marks are the means around their 10% and 90% points. Its count includes its share of the bonds, so a formally empty shell has one too.", "Energies are from the Fermi level, and states are counted down to −12 eV, or −17 for Sc 3d, In 5s and In 5p. A shell may have gaps between its marks, so its centre is a mean and needn't be a level. Weight in a distant band can pull a mark far out, and the centre too.", "Densities of states are of both spins, and are converged to about 5%, except beside narrow peaks and in dips. Those at the Fermi level are averaged over about 0.1 eV, so beside a steep edge they take in its tail.", "The rest of the states lies in shells that aren't named, such as most elements' outer s, or in no orbital, as between the atoms. Most metals' empty p shells aren't projected on, so their neighbours' counts and shares take in part of that weight.", "The d shell of Sc is wide enough to take in part of the neighbours' states, so its weight in the filled states and at the Fermi level can be too high.", "These states are calculated without spin–orbit coupling, which would split Au 5d and In 5p."], "caution": "The crystal's structure or ground state is in some doubt; see the notes after the results.", "values": {"filled_shells": {"Sc 3d": {"electrons_per_atom": 1.8, "centre_eV": -2.09, "lower_mark_eV": -5.4, "upper_mark_eV": -0.3}, "Au 5d": {"electrons_per_atom": 9.6, "centre_eV": -5.02, "lower_mark_eV": -5.4, "upper_mark_eV": -4.1}, "In 5s": {"electrons_per_atom": 1.3, "centre_eV": -6.11, "lower_mark_eV": -7.7, "upper_mark_eV": -3.0}, "In 5p": {"electrons_per_atom": 2.9, "centre_eV": -2.4, "lower_mark_eV": -5.5, "upper_mark_eV": -0.6}}, "states_at_the_fermi_level_per_eV_per_atom": 0.56, "mean_states_per_eV_per_atom_in_ranges_from_the_fermi_level": {"−1.5 to 0 eV": 0.56, "−0.3 to 0 eV": 0.52, "0 to 0.3 eV": 1.18, "0 to 1.5 eV": 1.2}, "shares_at_the_fermi_level_percent": {"Sc 3d": 75, "In 5p": 9, "Au 5d": 5, "In 5s": 1, "the rest": 11}, "states_at_the_fermi_level_per_eV_per_atom_of_its_element": {"Sc 3d": 0.83, "Au 5d": 0.12, "In 5s": 0.012, "In 5p": 0.19}}, "structure": {"cell": {"a": 6.943}, "sites": [["Sc", "8c", 0.25, 0.25, 0.25], ["Au", "4a", 0, 0, 0], ["In", "4b", 0.5, 0.5, 0.5]], "relaxed_in": "r²SCAN", "starting_structure": "a calculated one from the Alexandria database"}, "ground_state": {"method": "r²SCAN", "program": "our DFT code", "energy_above_hull_meV_per_atom": 59, "magnetic_order": "none"}, "notes_on_the_results": {"notes": ["Within 1.5 eV of the Fermi level the density of states, per eV and atom and averaged over about 0.1 eV, is highest (1.82) at +1.40 eV. Within 1.5 eV of the Fermi level it is lowest (0.35) at +0.50 eV.", "The remaining notes are on the crystal's structure and ground state.", "Another structure of this formula, one from Alexandria in space group P4/mmm, lies 35 meV per atom below the crystal."]}, "run_times": {"this_property": ["Our DFT code, r²SCAN single point with density of states (4 atoms, 9×9×9 k-mesh, 16×16×16 k-mesh for the density of states): 12 s on 4 vCPUs (Intel Xeon)."]}}